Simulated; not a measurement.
{"formula": "LaSbS2Br2", "space_group": "P2_1/c", "property": "point defect", "of": {"defect": "Br vacancy", "site": ["Br", "4e", 0.4223, 0.1208, 0.3685]}, "method": {"name": "DD-RSH-CAM supercell at one k-point, with the atoms held where r²SCAN+rVV10 left them after a search in PBEsol, and corrected for its size", "program": "VASP 6.6.1, with our DFT code for the band gap and the permittivities, and pydefect 0.10.1 for the correction", "known_error": "Seven anion vacancies' levels were 0.2 eV from measured ones on average."}, "notes": ["Charges from +1 to −1 were calculated, in a supercell of 96 atoms whose images lie 12.7 Å apart. There, at one mean-value k-point, away from Γ, VASP relaxed eight defect structures with PBEsol, and then, with r²SCAN+rVV10, the best at each charge that the defect held. A relaxation stops, often at its first step in the second functional, once it is predicted to gain under 4 meV more in the first or 8 meV in the second, and that gain is counted. One that runs out of steps may have up to 50 meV left. The size correction (after Kumagai and Oba) uses a static permittivity of 9.7 to 13.4 by axis. Of three sites it is on the one that is lowest at a charge of +1, by 0.07 and 0.08 eV in PBEsol. Its other charges were started only there, and on another site its levels may differ. Of the four sites that Br has, only three were calculated.", "VASP then ran DD-RSH-CAM on four of the defect's structures and on the perfect cell, with the atoms held. Those are the states that were stable in r²SCAN or might become so, and the hybrid hasn't tested any other charge. The valence-band top is the perfect cell's highest level, moved by r²SCAN's step from its k-point to the true top, and the gap of 3.5 eV is DD-RSH-CAM's by our DFT code. These values leave out spin–orbit coupling, which narrows the ground state's gap by 0.07 eV. DD-RSH-CAM's share of exact exchange falls from 100% at short range to 18% at long range, which is the inverse of the crystal's electronic permittivity, and is half way between at 0.4 Å.", "Only the nearest neighbours are listed, so longer bonds may be left out.", "The remaining notes are on the crystal's structure and ground state.", "The gap in r²SCAN+rVV10 is typically 20 to 30% too narrow, by our tests."], "caution": "Some of these results are doubtful; see the notes after them.", "values": {"host_band_gap_eV": 3.49, "stable_charges": [1, 0, -1], "further_charges_may_be_stable": true, "transition_levels": [{"charges": "+1/0", "above_valence_band_eV": 2.71, "below_conduction_band_eV": 0.78}, {"charges": "0/-1", "above_valence_band_eV": 2.79, "below_conduction_band_eV": 0.7}]}, "structure": {"cell": {"a": 8.796, "b": 9.226, "c": 17.235, "beta": 104.43}, "sites": [["La", "4e", 0.1125, 0.1307, 0.2354], ["La", "4e", 0.3775, 0.6239, 0.256], ["Sb", "4e", 0.2277, 0.6584, 0.9462], ["Sb", "4e", 0.2328, 0.0464, 0.9569], ["S", "4e", 0.0287, 0.6498, 0.4492], ["S", "4e", 0.1613, 0.6699, 0.8017], ["S", "4e", 0.1644, 0.0703, 0.8121], ["S", "4e", 0.4262, 0.6481, 0.4483], ["Br", "4e", 0.0532, 0.617, 0.1261], ["Br", "4e", 0.3375, 0.5668, 0.6573], ["Br", "4e", 0.3419, 0.1801, 0.6647], ["Br", "4e", 0.4223, 0.1208, 0.3685]], "relaxed_in": "r²SCAN+rVV10", "starting_structure": "a measured one from the Crystallography Open Database"}, "ground_state": {"method": "r²SCAN+rVV10", "program": "our DFT code", "energy_above_hull_meV_per_atom": 0, "magnetic_order": "none"}, "notes_on_the_results": {"notes": ["As the Fermi level rises through the gap, the defect's charge goes from +1 to 0, then −1. (+1/0) lies 2.71 eV above the valence-band top and 0.78 eV below the conduction-band bottom. (0/−1) lies 2.79 eV above the valence-band top and 0.70 eV below the conduction-band bottom.", "Counting from the valence-band top, the study from r²SCAN+rVV10's energies, in HSE06's gap of 3.0 eV, has (+1/0) at 2.21 eV; (0/−1) at 2.35 eV. That puts (+1/0) 0.77 eV and (0/−1) 0.64 eV below HSE06's conduction-band bottom. That study's energy at a charge of 0 isn't plain r²SCAN's, whose self-interaction tends to spread a carrier. The trapped electron's energy is taken from its orbital, as calculated in the same structure without that carrier.", "At a charge of +1, its 2 nearest La (at first 3.09 Å away) move about 0.2 Å outwards, its 3 nearest S (at first 3.53 to 3.77 Å away) move about 0.15 Å inwards, its nearest Sb (at first 3.54 Å away) moves about 0.1 Å outwards, and its 2 nearest Br (at first 3.60 to 3.67 Å away) move about 0.2 Å inwards. At a charge of 0, with one unpaired electron and 71% of the atoms' spin on one Sb, its 2 nearest La (at first 3.09 Å away) move about 0.2 Å outwards, its 3 nearest S (at first 3.53 to 3.77 Å away) move about 0.15 Å inwards, its nearest Sb (at first 3.54 Å away) moves about 0.4 Å inwards, and its 2 nearest Br (at first 3.60 to 3.67 Å away) move about 0.2 Å inwards. At a charge of −1, one Sb atom nearby moves 1.0 Å towards the site, and then has 2 S at 2.50 Å.", "With self-interaction taken out, the study in r²SCAN traps an electron 0.77 eV from the conduction-band bottom, at a charge of 0. Methods can differ by half an eV or more on such a carrier, even on one structure.", "The study in r²SCAN has these doubts, which the hybrid hasn't tested. With the Fermi level at the conduction-band bottom, S on Br's site and a distant vacancy of S together cost 1.4 eV less, so there this vacancy may turn into such a pair.", "The charge 0 is stable by only 0.04 eV, which is within this method's error, so it may not be stable at all."]}, "run_times": {"this_property": ["Our DFT code, r²SCAN DFPT permittivity and Born charges with their ground state (48 atoms, 12 k-points, further k-points of its own for the field's response): 2.5 min on 16 vCPUs (AMD EPYC).", "Our DFT code, RPA@r²SCAN dielectric matrix at one q-point with its ground state (48 atoms, 1 k-point, 5,650 empty bands, 100 eV screening cutoff): 18 min on 16 vCPUs (AMD EPYC).", "Our DFT code, DD-RSH-CAM single point (48 atoms, 4 k-points): 3.5 min on 32 vCPUs (AMD EPYC).", "Our DFT code, DD-RSH-CAM's screened stand-in single point with band energies (48 atoms, 4 k-points, bands at 3 k-points): 17 min on 32 vCPUs (Intel Xeon).", "Our DFT code, r²SCAN single point, 2 runs (48 atoms): 24 s (36 k-points) and 37 s (12 k-points) on 16 vCPUs.", "Our DFT code, r²SCAN single point with band energies, 2 runs (48 atoms, 12 k-points): 36 s (bands at 38 k-points) and 37 s (bands at 37 k-points) on 16 vCPUs (AMD EPYC).", "Our DFT code, HSE06 single point with band energies (48 atoms, 4 k-points, bands at 3 k-points): 15 min on 32 vCPUs (Intel Xeon).", "Our DFT code, r²SCAN single point with band energies (48 atoms, 16 k-points, bands at 4 k-points): 39 s on 16 vCPUs (Intel Xeon).", "Our DFT code, r²SCAN DFPT Γ-point phonons, permittivity and Born charges with their ground state (48 atoms, 12 k-points, further k-points of its own for the field's response): 15 min on 16 vCPUs (Intel Xeon).", "pydefect, finite-size charge corrections, 14 runs: 2 to 6 s each on 4 vCPUs, summing to 40 s.", "Its runs, timed or not, include those on the perfect crystal, and the semilocal search for the defect's structures."]}}